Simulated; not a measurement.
{"formula": "MgHgS2", "space_group": "P3m1", "property": "point defect", "of": {"defect": "F on S's site", "site": ["S", "1b", "1/3", "2/3", 0.105]}, "method": {"name": "HSE06 supercell at one k-point, with the atoms held where r²SCAN left them after a search in PBEsol, and corrected for its size", "program": "VASP 6.6.1, with our DFT code for the band gap and the permittivities, and pydefect 0.10.1 for the correction"}, "notes": ["Only the nearest neighbours are listed, so longer bonds may be left out."], "caution": "Some of these results are doubtful; see the notes after them.", "structure": {"cell": {"a": 4.108, "c": 6.66}, "sites": [["Mg", "1a", 0, 0, 0], ["Hg", "1b", "1/3", "2/3", 0.4892], ["S", "1a", 0, 0, 0.6309], ["S", "1b", "1/3", "2/3", 0.105]], "relaxed_in": "r²SCAN", "starting_structure": "a calculated one from the Open Quantum Materials Database"}, "values": {"host_band_gap_eV": 1.73, "stable_charges": [1, -1], "further_charges_may_be_stable": true, "transition_levels": [{"charges": "+1/-1", "above_valence_band_eV": 1.7, "below_conduction_band_eV": 0.03}]}, "ground_state": {"method": "r²SCAN", "program": "our DFT code", "energy_above_hull_meV_per_atom": 40, "magnetic_order": "none"}, "notes_on_the_results": {"notes": ["Charges from +1 to −1 were calculated, in a supercell of 48 atoms whose images lie 10.6 Å apart. There, at one mean-value k-point, away from Γ, VASP relaxed 14 defect structures with PBEsol, and then, with r²SCAN, the best at each charge that the defect held. A relaxation stops, often at its first step in the second functional, once it is predicted to gain under 4 meV more in the first or 8 meV in the second, and that gain is counted. One that runs out of steps may have up to 50 meV left. The size correction (after Kumagai and Oba) uses a static permittivity of 10.0 to 12.1 by axis. Of two sites it is on the one that is lowest at a charge of +1, by 0.02 eV in PBEsol. Its other charges were started only there, and on another site its levels may differ.", "VASP then ran HSE06 on three of the defect's structures and on the perfect cell, with the atoms held. Those are the states that were stable in r²SCAN or might become so, and the hybrid hasn't tested any other charge. The valence-band top is the perfect cell's highest level, moved by r²SCAN's step from its k-point to the true top, and the gap of 1.7 eV is HSE06's by our DFT code. These values leave out spin–orbit coupling, which narrows the ground state's gap by 0.03 eV.", "As the Fermi level rises through the gap, the defect's charge goes from +1 to −1. (+1/−1) lies 1.70 eV above the valence-band top and 0.03 eV below the conduction-band bottom. It takes more than one electron at once, but there the charge 0 lies 0.01 eV higher by a hydrogen-like estimate, so near that a negative U isn't shown.", "Counting from the valence-band top, the study from r²SCAN's energies, in the same gap, has (+1/−1) at 1.48 eV.", "At a charge of +1, it has 2 Mg at 1.93 Å, where S had 3 Mg at 2.47 Å and 1 Hg at 2.56 Å (of which 1 Mg is now 3.73 Å away and 1 Hg is now 3.74 Å away), and lies 0.8 Å off the site, and one Hg atom has moved 0.8 Å away from the defect's site. At a charge of −1, it has 2 Mg at 1.91 Å, where S had 3 Mg at 2.47 Å and 1 Hg at 2.56 Å (of which 1 Mg is now 3.83 Å away and 1 Hg is now 3.01 Å away), and lies 1.6 Å off the site, and one Hg atom has moved 1.2 Å towards the defect's site.", "The level (+1/−1) lies so near the conduction-band bottom that the charge −1 may not be stable.", "The remaining notes are on the crystal's structure and ground state.", "Another structure of this formula, one from Alexandria in space group Pna2_1, lies 5 meV per atom below the crystal.", "Without spin–orbit coupling, a narrow gap in r²SCAN of a compound of Sb, Te, Hg or Tl can be too wide as well as too narrow."], "on_the_method": {"known_error": "Twenty donors' levels were 0.13 eV from measured ones on average, but the eight deeper than 0.1 eV were 0.3 off and the worst 1.2."}}, "run_times": {"this_property": ["Our DFT code, r²SCAN single point (4 atoms, 144 k-points): 5 s on 4 vCPUs (Intel Xeon).", "Our DFT code, HSE06 single point (4 atoms, 196 k-points): 22 s on 16 vCPUs (Intel Xeon).", "Our DFT code, r²SCAN single point with band energies (4 atoms, 240 k-points, bands at 4 k-points): 5 s on 4 vCPUs (Intel Xeon).", "Our DFT code, r²SCAN DFPT Γ-point phonons, permittivity and Born charges with their ground state (4 atoms, 288 k-points, 1,125-point k-mesh for the density and further k-points of its own for the field's response): 25 s on 16 vCPUs (AMD EPYC).", "pydefect, finite-size charge corrections, 17 runs: 1 to 3 s each on 4 vCPUs, summing to 35 s.", "Its runs, timed or not, include those on the perfect crystal, and the semilocal search for the defect's structures."]}}